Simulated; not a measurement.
{"material": "amorphous As₁₃Ge₁₁Sb₅Te₇₁", "family": "infrared chalcogenide glasses", "design": {"base": "Te", "second": "As", "second_percent": 13, "third": "Sb", "third_percent": 5, "fourth": "Ge", "fourth_percent": 11}, "nominal_atomic_percent": {"As": 13.0, "Ge": 11.0, "Sb": 5.0, "Te": 71.0}, "method": "A learned potential (a NEP) cooled 6 melts of about 100 atoms (starting temperature 1200 K) at 0.7 K/ps, under 0.3 GPa, and another, PET-MAD, annealed them. r²SCAN+rVV10 then relaxed each glass's atoms and volume at 0 K. The melts were cooled under a load, which was chosen to bring six trial glasses near their measured densities. So fast a quench leaves more disorder than a real glass has, and the composition may really crystallise or unmix. The cells were relaxed in r²SCAN+rVV10 at one k-point, without spin, first by VASP and then more tightly by our DFT code, which moved a cell's atoms by up to 0.94 Å. The density, the neighbours, the spectrum and HSE06's levels are our DFT code's, of the cells as it left them. The moduli, the formation energy and any dielectric constant are VASP's, of the cells as VASP had left them. A cell counts as relaxed if no force is over 0.15 eV/Å. A learned potential proposes how the ions follow a strain or a field, and directions in which it slides are pinned. That can leave one cell's modulus a fifth too high. The moduli are Voigt's averages, an upper bound. Neighbours are counted within 0.4 Å of the sum of their covalent radii but not across four-membered rings, and their means are over the atoms. The mean bond length averages each kind of bond's median. The formation energy is from the elements' crystals and molecules, whose runs had their own cutoff and k-meshes, with no correction. The electrons' responses are plain r²SCAN's. The spectrum is our DFT code's, of independent electrons on a 2×2×2 mesh, with the empty bands raised by HSE06's shift. Tauc's line is fitted where α is 100,000 to 400,000 per cm. The index is at 1550 nm, from that spectrum alone. The index leaves out the defects' absorption, below the Tauc gap or under 0.25 eV in r²SCAN. A nearly gapless cell's index can be a fifth from the others'. The gap between a cell's HSE06 levels is left out where its gap at Γ in r²SCAN+rVV10 is under 0.25 eV, as such a cell may have a lower state with spin. In plain r²SCAN the mean gap of the cells whose HSE06 gaps are given is 0.46 eV at Γ, but 0.25 eV on the spectrum's mesh, so a gap at Γ can overstate a cell's band gap.", "check_against_measurements": {"summary": "Against measurements on chalcogenide films and glasses, this method's mean error, and its root-mean-square error in a change, were: density 3% low and 4% (32 cases, and 1 with no value); Young's modulus 14% low and 20% (32 cases); index 7% high and 11% (18 cases); dielectric constant κ 4% high and 24% (8 cases, and 2 with no value); Tauc gap 22% low and 29% (27 cases). Over amorphous materials of all sorts, they were 1% high and 2% for 50 bond lengths, and 1% high and 13% for 53 coordination numbers. Between like materials the Tauc gap did no better than predicting no change. There were too few cases to judge dielectric constant κ. No formation energy or thermal conductivity was compared. The check didn't have our DFT code's relaxation, spectra and levels, so the errors with those are untested.", "properties": {"density": {"bar": "met", "least_change_taken_as_resolved": "10%"}, "Young's modulus": {"bar": "missed, with an error in a change of 20%, against a bar of 13% and 44% for predicting no change", "least_change_taken_as_resolved": "22%"}, "refractive index": {"bar": "missed, with an error in a change of 11%, against a bar of 3.5% and 22% for predicting no change", "least_change_taken_as_resolved": "13%"}, "mean bond length": {"bar": "missed, with an error in a change of 2.7% among films, against a bar of 2% and 22% for predicting no change", "least_change_taken_as_resolved": "4%"}, "mean coordination number": {"bar": "missed, with an error in a change of 13% (15% among films), against a bar of 10% and 69% for predicting no change", "least_change_taken_as_resolved": "17%"}}, "failed": {"Tauc gap, between like materials": "an error in a change of 29%, against a bar of 9% and 24% for predicting no change"}}, "density_g_per_cm3": {"mean": 5.513, "standard_error": 0.024, "cells": 5}, "youngs_modulus_gpa": null, "refractive_index": {"mean": 4.491, "standard_error": 0.094, "cells": 5}, "tauc_gap_ev": {"mean": 0.646, "standard_error": 0.044, "cells": 5}, "mean_coordination": {"mean": 2.528, "standard_error": 0.036, "cells": 5}, "mean_bond_length_angstrom": {"mean": 2.712, "standard_error": 0.006, "cells": 5}, "formation_energy_ev_per_atom": {"mean": 0.08, "standard_error": 0.002, "cells": 5}, "reuss_lower_bound_on_youngs_modulus_gpa": null, "neighbours": {"As": {"As": {"number": 0.554, "median_distance_angstrom": 2.488}, "Ge": {"number": 0.2, "median_distance_angstrom": 2.497}, "Te": {"number": 2.262, "median_distance_angstrom": 2.651}}, "Ge": {"As": {"number": 0.236, "median_distance_angstrom": 2.497}, "Ge": {"number": 0.073, "median_distance_angstrom": 2.484}, "Te": {"number": 3.564, "median_distance_angstrom": 2.635}}, "Sb": {"As": {"number": 0.04, "median_distance_angstrom": 2.684}, "Ge": {"number": 0.04, "median_distance_angstrom": 2.723}, "Te": {"number": 3.24, "median_distance_angstrom": 2.881}}, "Te": {"As": {"number": 0.414, "median_distance_angstrom": 2.651}, "Ge": {"number": 0.552, "median_distance_angstrom": 2.635}, "Sb": {"number": 0.228, "median_distance_angstrom": 2.881}, "Te": {"number": 0.975, "median_distance_angstrom": 2.813}}}, "spectrum": {"note": "Near and below the gap it includes the defect states that so fast a quench leaves. There one cell's transition can dominate, and so coarse a mesh can exaggerate it. Points that those lowest transitions dominate are left out.", "photon_energy_ev": [0.1, 1.1, 1.6, 2.1, 2.6, 3.1, 3.6], "epsilon_2": [0.0, 6.996, 13.614, 17.136, 17.466, 15.151, 13.093]}, "each_cells_hse06_gap_between_levels_at_gamma_ev": [0.412, 0.92, 0.413, 0.919, null], "hse06_shift_of_the_spectrum_ev": 0.297, "each_cells_refractive_index": [4.485, 4.186, 4.782, 4.487, 4.517], "notes_on_the_results": {"why_null": "Values of youngs_modulus_gpa and reuss_lower_bound_on_youngs_modulus_gpa that aren't known to be sound are left out.", "remarks": ["Cell 1 gave no response to a field. As VASP had left it, its gap in r²SCAN is under 0.25 eV, which is too narrow for a finite field.", "Cell 2 gave no response to a field. The electrons didn't reach self-consistency.", "Cell 3 gave no response to a field. As VASP had left it, its gap in r²SCAN is under 0.25 eV, which is too narrow for a finite field.", "Cell 4 gave no relaxation. The relaxation stalled.", "HSE06's highest filled and lowest empty levels at Γ may be a defect's.", "HSE06's shift is how much further apart it puts the six levels on each side of the gap, on average, than r²SCAN does.", "Tauc's line is fitted to the cells' mean r²SCAN spectrum of independent electrons, raised by HSE06's shift, where α is 100,000 to 400,000 cm⁻¹.", "The cells that have a spectrum have a mean density of 5.513 g/cm³.", "These cells' mean spectrum absorbs at the index's wavelength (α is about 30,000 cm⁻¹), so that figure is the real part."]}, "run_times": ["melt and quench on a learned NEP in LAMMPS, and an anneal on PET-MAD-S 1.6, 6 runs (100 atoms): 784 to 818 s each on 4 vCPUs (AMD EPYC).", "r²SCAN+rVV10 relaxation in our DFT code, 5 runs (100 atoms): 85 to 281 s each on 8 vCPUs (AMD EPYC, Intel Xeon).", "r²SCAN optical spectrum and HSE06 levels in our DFT code, 5 runs (100 atoms): 137 to 234 s each on 16 vCPUs (AMD EPYC, Intel Xeon)."]}